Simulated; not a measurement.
{"formula": "TlScMo2O8", "space_group": "P-3m1", "property": "relaxed structure and formation energy", "method": {"name": "r²SCAN", "program": "our DFT code", "known_error": "On oxides and halides in our tests, it missed measured formation enthalpies by 0.07 eV per atom and volumes by 1% on average. Its competing phases and elements may have used any of our builds. Put on one zero, their energies agreed within 0.13 meV per atom in nine of ten, but about one magnetic run in fifty ended in another state."}, "notes": ["The values with spin–orbit coupling rest on a further run, with no atom moved. All the others leave it out. In our tests on six compounds, our DFT code and VASP differed by 0.01 eV per atom on average in the coupling's effect on the formation energy.", "The hull is built from a list of measured and predicted phases of these elements, in the same method. Most of those were relaxed by a learned potential and then loosely by DFT, which in a few left the potential's cell as it was.", "In our tests the cohesive energies of 22 transition metals missed by 0.4 eV per atom on average, and a compound carries its elements' errors in proportion.", "Without spin–orbit coupling, which lowers free atoms of Tl, Pb, Bi and Po, the cohesive energy is too high.", "A label such as O1 counts that element's sites, in the structure's order.", "The formation energy is relative to hcp Tl, hcp Sc (ferromagnetic in r²SCAN, unlike the real metal; the moments lower that metal by about 40 meV per Sc atom), bcc Mo and O₂ molecules.", "A real form can lie above another if it is made at high pressure or temperature. DFT can also misrank two forms, as r²SCAN puts rutile above anatase, and hcp Co above bcc.", "In a wide-gap oxide of Ti, V, Nb, Ta, Mo or W, the gap in r²SCAN is typically 0 to 15% below the measured edge of absorption, by our tests."], "caution": "Some of these results are doubtful; see the notes after them.", "structure": {"cell": {"a": 5.815, "c": 7.42}, "sites": [["Tl", "1a", 0, 0, 0], ["Sc", "1b", 0, 0, 0.5], ["Mo", "2d", "1/3", "2/3", 0.2545], ["O", "2d", "1/3", "2/3", 0.0225], ["O", "6i", 0.1658, 0.8342, 0.3311]], "relaxed_in": "r²SCAN", "before_relaxation": {"source": "a calculated one from the Materials Project", "space_group": "P-3m1", "cell": {"a": 5.8, "c": 7.335}, "sites": [["Tl", "1a", 0, 0, 0], ["Sc", "1b", 0, 0, 0.5], ["Mo", "2d", "1/3", "2/3", 0.2508], ["O", "2d", "1/3", "2/3", 0.017], ["O", "6i", 0.1658, 0.8342, 0.3287]]}}, "values": {"formation_energy_eV_per_atom": -2.391, "energy_above_hull_meV_per_atom": 7, "cohesive_energy_eV_per_atom": 5.73, "band_gap_eV": 3.93, "gap_is_direct": false, "least_direct_gap_eV": 3.97, "density_g_per_cm3": 4.35, "volume_Å3_per_atom": 18.11, "magnetic_order": "none", "formation_energy_with_spin_orbit_eV_per_atom": -2.374, "band_gap_with_spin_orbit_eV": 3.9, "least_direct_gap_with_spin_orbit_eV": 3.95, "dimensions_of_bonding": 3, "is_polar": false, "nearest_neighbours_Å": {"Mo–O": 1.72, "Sc–O": 2.09, "Tl–O": 2.97}, "neighbours": {"Tl": "12 O (6 at 2.97 and 6 at 3.36 Å)", "Sc": "6 O at 2.09 Å [ScO₆ octahedron]", "Mo": "4 O (1 at 1.72 and 3 at 1.78 Å) [MoO₄ tetrahedron]", "O1": "1 Mo at 1.72 Å and 3 Tl at 3.36 Å", "O2": "1 Mo at 1.78 Å, 1 Sc at 2.09 Å (Mo–O–Sc 162°) and 1 Tl at 2.97 Å"}, "shortest_distances_of_other_pairs_Å": {"Tl–Sc": 3.71, "Sc–Mo": 3.82, "Tl–Mo": 3.85}, "lowest_mixture_of_other_formulas": [{"formula": "Sc2Mo3O12", "space_group": "Pbcn", "share_of_atoms": 0.708, "formation_energy_eV_per_atom": -2.667, "structure_is_from": "the Materials Project"}, {"formula": "Tl2MoO4", "space_group": "C2", "share_of_atoms": 0.292, "formation_energy_eV_per_atom": -1.676, "structure_is_from": "the Materials Project"}], "energy_above_that_mixture_meV_per_atom": -13}, "notes_on_the_results": {"notes": ["A learned potential took the relaxation's first steps, and DFT finished it. Its relaxation looked for no distortion of lower symmetry, except any that an order of spins or orbitals brings. A separate calculation of its harmonic phonons, in the same method, gave an imaginary mode. That may mean that the crystal would distort at 0 K. These values are for the structure as given.", "Through its 12 O, Tl shares faces with 2 Sc, and edges with 6 Tl and 6 Mo. Through its 6 O, Sc shares faces with 2 Tl, and corners with 6 Mo. Through its 4 O, Mo shares edges with 3 Tl, and corners with 3 Sc.", "The crystal lies 7 meV per atom above another structure of this formula, one from the Materials Project in space group Pnma. That structure has a formation energy of −2.398 eV per atom and 16.6 Å³ per atom, and is listed with 48 atoms in its primitive cell. On its own mesh of k-points, that structure's gap is 4.1 eV in r²SCAN. The Materials Project or the COD lists a sample in that space group.", "The relaxed crystal is itself among the listed phases, one from the Materials Project, and the Materials Project or the COD lists a sample in its space group.", "No moments survive from a start with parallel spins.", "The band gap is indirect, from A to Γ. The least direct gap lies at A."]}, "run_times": {"relaxation_and_ground_state": ["Our DFT code, r²SCAN single point, 2 runs (12 atoms): 5 s (36 k-points) and 10 s (48 k-points, spin-polarised) on 4 vCPUs (AMD EPYC).", "Our DFT code, r²SCAN relaxation (12 atoms, 48 k-points, 6 steps): 14 s on 4 vCPUs (AMD EPYC).", "Our DFT code, r²SCAN relaxation (12 atoms, 240 k-points, 2 steps): 10 s on 16 vCPUs (AMD EPYC).", "Our DFT code, r²SCAN single point with band energies, 2 runs (12 atoms, 48 k-points): 7 s (bands at 7 k-points) and 12 s (bands at 39 k-points) on 4 vCPUs (AMD EPYC).", "Our DFT code, r²SCAN+SOC single point with band energies (12 atoms, 36 k-points, bands at 9 k-points): 7 s on 16 vCPUs (AMD EPYC).", "Together these used 7.7 vCPU-minutes."]}}